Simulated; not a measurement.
{"formula": "Sc2GeSe4", "space_group": "Fd-3m", "property": "point defect", "of": {"defect": "Zr on Sc's site"}, "method": {"name": "DD-RSH-CAM supercell at one k-point, with the atoms held where r²SCAN+rVV10 left them after a search in PBEsol, and corrected for its size", "program": "VASP 6.6.1, with our DFT code for the band gap and the permittivities, and pydefect 0.10.1 for the correction", "known_error": "Seventeen donors' levels were 0.19 eV from measured ones on average, but the six deeper than 0.1 eV were 0.4 off and the worst 1.7."}, "notes": ["Charges from +1 to −1 were calculated, in a supercell of 56 atoms whose images lie 11.3 Å apart. There, at one mean-value k-point, away from Γ, VASP relaxed eleven defect structures with PBEsol, and then, with r²SCAN+rVV10, the best at each charge that the defect held. A relaxation stops, often at its first step in the second functional, once it is predicted to gain under 4 meV more in the first or 8 meV in the second, and that gain is counted. One that runs out of steps may have up to 50 meV left. The size correction (after Kumagai and Oba) uses a static permittivity of 21.", "VASP then ran DD-RSH-CAM on three of the defect's structures and on the perfect cell, with the atoms held. Those are the states that were stable in r²SCAN or might become so, with any other spin that lay lowest in PBEsol but that neither of the two could hold, and the hybrid hasn't tested any other charge. The valence-band top is the perfect cell's highest level, moved by r²SCAN's step from its k-point to the true top, and the gap of 1.3 eV is DD-RSH-CAM's by our DFT code. DD-RSH-CAM's share of exact exchange falls from 100% at short range to 8% at long range, which is the inverse of the crystal's electronic permittivity, and is half way between at 0.4 Å.", "Each charge's spin was chosen at a k-point that splits degenerate levels, and in PBEsol unless another came close there, so a higher one may be the true one. Only the nearest neighbours are listed, so longer bonds may be left out."], "caution": "Some of these results are doubtful; see the notes after them.", "structure": {"origin_choice": 2, "cell": {"a": 11.253}, "sites": [["Sc", "16c", 0, 0, 0], ["Ge", "8b", 0.375, 0.375, 0.375], ["Se", "32e", 0.2402, 0.2402, 0.2402]], "relaxed_in": "r²SCAN+rVV10", "starting_structure": "a calculated one from the Open Quantum Materials Database"}, "values": {"host_band_gap_eV": 1.27}, "ground_state": {"method": "r²SCAN+rVV10", "program": "our DFT code", "energy_above_hull_meV_per_atom": 88, "magnetic_order": "none"}, "notes_on_the_results": {"notes": ["A carrier is widely spread in the hybrid. In so small a cell its exchange with itself and the size correction then make its level too deep, so that isn't settled.", "As the Fermi level rises through the gap, the defect's charge seems to go from +1 to 0, then −1. (+1/0) isn't settled, and came out 0.90 eV above the valence-band top and 0.37 eV below the conduction-band bottom. (0/−1) isn't settled, and came out 1.24 eV above the valence-band top and 0.03 eV below the conduction-band bottom.", "Counting from the valence-band top, the study from r²SCAN+rVV10's energies, in HSE06's gap of 1.2 eV, has (+1/−1) at 1.00 eV. That puts (+1/−1) 0.24 eV below HSE06's conduction-band bottom.", "At a charge of +1, it has 6 Se at 2.70 Å, where Sc had 6 Se at 2.71 Å. At a charge of 0, with one unpaired electron and 54% of the atoms' spin on one Zr, it has 6 Se at 2.71 Å, where Sc had 6 Se at 2.71 Å. At a charge of −1, with two unpaired electrons and 47% of the atoms' spin on one Zr, it has 6 Se at 2.72 Å, where Sc had 6 Se at 2.71 Å.", "At a charge of 0 and −1 a carrier has a wide orbital, which in so small a cell gains up to 0.13 eV too much by exchange with itself, so it may be bound that much less.", "Where Zr has a partly filled d or f shell, its levels are less sure, since its structures and spins come from semilocal functionals, and a hybrid too can misplace such a shell. At a charge of −1 the extra electrons spread widely from each of the search's usual starting structures that settled in PBEsol, whose conduction band lies too low. So four distorted starting structures were relaxed again at a k-point where that band lies 0.17 eV higher. None gave a settled structure with those electrons localised in the gap. A DX centre isn't ruled out.", "The remaining notes are on the crystal's structure and ground state.", "Another structure of this formula, one built by analogy in space group Pnma, lies 16 meV per atom below the crystal.", "At its size, the gap in r²SCAN+rVV10 is typically 20 to 40% too narrow, by our tests, and can be under half the real one."]}, "run_times": {"this_property": ["Our DFT code, r²SCAN DFPT permittivity and Born charges with their ground state (14 atoms, 4×4×4 k-mesh, 6×6×6 k-mesh for the density and further k-points of its own for the field's response): 46 s on 16 vCPUs (AMD EPYC).", "Our DFT code, RPA@r²SCAN dielectric matrix at one q-point with its ground state (14 atoms, 1 k-point, 1,486 empty bands, 150 eV screening cutoff): 28 s on 16 vCPUs (AMD EPYC).", "Our DFT code, DD-RSH-CAM single point (14 atoms, 4×4×4 k-mesh): 79 s on 16 vCPUs (Intel Xeon 6975P-C).", "Our DFT code, DD-RSH-CAM's screened stand-in single point with band energies (14 atoms, 4×4×4 k-mesh, bands at 2 k-points): 83 s on 16 vCPUs (Intel Xeon 6975P-C).", "Our DFT code, r²SCAN single point, 2 runs (14 atoms): 8 s (3×3×3 k-mesh) and 10 s (5×5×5 k-mesh) on 4 vCPUs (AMD EPYC).", "Our DFT code, r²SCAN single point with band energies, 3 runs (14 atoms, 4×4×4 k-mesh): from 12 s (bands at 15 k-points) to 16 s (bands at 33 k-points) on 4 vCPUs (AMD EPYC), summing to 42 s.", "Our DFT code, HSE06 single point with band energies (14 atoms, 4×4×4 k-mesh, bands at 2 k-points): 1.9 min on 16 vCPUs (AMD EPYC).", "Our DFT code, r²SCAN single point with band energies (14 atoms, 4×4×4 k-mesh, bands at 4 k-points): 9 s on 4 vCPUs (AMD EPYC).", "Our DFT code, r²SCAN DFPT Γ-point phonons, permittivity and Born charges with their ground state (14 atoms, 4×4×4 k-mesh, 6×6×6 k-mesh for the density and further k-points of its own for the field's response): 73 s on 16 vCPUs (AMD EPYC).", "pydefect, finite-size charge corrections, 14 runs: 2 to 4 s each on 4 vCPUs, summing to 37 s.", "Its runs, timed or not, include those on the perfect crystal, and the semilocal search for the defect's structures."]}}